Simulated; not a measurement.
{"material": "amorphous Zr₇₀Pb₃₀ oxide", "nominal_atomic_percent": {"O": 62.96, "Pb": 11.11, "Zr": 25.93}, "how_its_cells_were_made": "The learned potential PET-MAD-S 1.6 cooled 6 melts of about 100 atoms (starting temperature 4100 to 4300 K) at 91 to 95 K/ps, with its pressure corrected to DFT's, to 45% of their starting temperature, and then to 300 K in a few ps. VASP, in r²SCAN+rVV10 without spin, then relaxed each glass's atoms and volume at 0 K. Springs kept the hot anions from pairing. So fast a quench leaves more disorder than a real glass has, and the composition may really crystallise or unmix.", "cell": "Number 6 of 6. One cell's values scatter about the glass's.", "atoms_in_the_cell": {"O": 64, "Pb": 12, "Zr": 26}, "structure": {"method": "A learned potential's quench, last relaxed in r²SCAN+rVV10 by our DFT code.", "cubic_cell_side_angstrom": 11.614, "positions_angstrom": {"O": [[0.99, 9.76, 8.17], [0.74, 8.64, 0.63], [7.17, 4.6, 5.15], [6.18, 7.9, 0.14], [8.73, 10.55, 4.93], [9.59, 5.51, 7.03], [6.62, 1.33, 2.67], [10.29, 5.11, 1.29], [5.46, 1.85, 10.62], [10.76, 10.53, 10.27], [9.47, 7.6, 1.32], [0.78, 6.42, 2.33], [5.19, 4.38, 7.34], [2.3, 1.82, 10.78], [9.86, 11.55, 7.44], [10.41, 2.04, 9.53], [4.73, 6.3, 5.07], [5.09, 3.24, 4.38], [8.72, 7.25, 9.48], [6.33, 1.35, 5.82], [10.91, 2.61, 3.05], [4.38, 8.37, 7.55], [0.4, 4.98, 4.91], [7.33, 3.79, 9.03], [3.27, 4.14, 9.57], [3.6, 0.63, 1.54], [3.53, 6.37, 11.52], [2.69, 9.7, 5.87], [4.05, 10.32, 3.35], [1.1, 5.5, 11.46], [2.22, 7.13, 5.44], [3.36, 0.92, 5.4], [6.34, 6.8, 8.74], [8.44, 7.5, 4.0], [4.59, 11.11, 9.46], [7.04, 9.72, 9.53], [7.13, 9.98, 6.76], [9.62, 8.38, 7.44], [0.73, 5.07, 8.53], [7.12, 7.28, 6.34], [2.3, 10.55, 10.97], [1.88, 9.1, 3.45], [8.22, 0.42, 11.03], [11.34, 7.51, 10.17], [0.88, 0.39, 3.71], [9.55, 5.24, 3.81], [0.45, 7.22, 7.2], [3.08, 6.2, 7.73], [3.58, 7.02, 2.64], [9.74, 4.91, 9.71], [7.66, 5.48, 0.37], [5.67, 4.96, 10.58], [1.61, 3.84, 2.17], [2.29, 7.95, 9.51], [4.45, 4.71, 1.88], [5.66, 11.0, 0.31], [7.65, 0.74, 8.42], [6.81, 9.89, 2.78], [5.38, 8.95, 5.01], [7.23, 3.96, 2.69], [4.23, 1.98, 8.09], [2.57, 3.66, 6.32], [6.48, 6.47, 2.52], [8.82, 1.79, 5.13]], "Pb": [[2.83, 9.06, 1.33], [1.94, 2.43, 8.68], [11.2, 1.78, 5.02], [9.2, 3.29, 7.91], [7.23, 2.63, 0.8], [11.06, 3.69, 11.07], [10.94, 9.89, 6.48], [7.86, 9.37, 0.6], [1.22, 1.59, 1.66], [0.29, 7.72, 4.17], [4.73, 8.79, 10.03], [4.8, 10.65, 6.89]], "Zr": [[7.66, 5.57, 9.97], [5.21, 3.46, 9.22], [2.24, 8.3, 7.42], [3.64, 0.48, 11.12], [8.07, 0.23, 6.36], [2.48, 11.06, 4.37], [10.53, 6.65, 8.49], [3.69, 8.14, 4.36], [7.66, 8.39, 8.1], [5.47, 5.08, 3.62], [9.59, 0.3, 9.51], [4.25, 2.57, 6.13], [5.46, 11.34, 2.25], [6.51, 0.1, 9.96], [1.51, 5.36, 6.54], [11.24, 6.99, 0.54], [7.35, 9.1, 4.63], [5.14, 6.39, 7.09], [2.54, 5.52, 1.54], [8.5, 6.0, 5.45], [11.37, 4.52, 3.04], [2.29, 5.88, 9.78], [7.13, 2.56, 4.3], [5.53, 6.13, 0.63], [0.8, 9.44, 10.21], [8.51, 6.04, 2.21]]}}, "density": {"method": "The volume that VASP's r²SCAN+rVV10 gave after the learned potential's quench.", "known_error": "It was 4% from the measured density (root mean square) in 45 oxide glasses and dense films.", "g_per_cm3": 6.23}, "thermal_conductivity": {"method": "Calculated by the harmonic theory of Allen and Feldman, in r²SCAN+rVV10 without spin, by our plane-wave PAW DFT code. That relaxed the cell's atoms again at its volume, to 0.003 eV/Å, and found its force constants by perturbation theory, at 500 eV and Γ. They were interpolated to 4×4×4 wavevectors, with the long-ranged forces of the Born charges. A mode's diffusivity sums its couplings to the others by the heat flux, and we gave that sum's delta function a Gaussian's standard deviation of 0.94 meV, which is four spacings of the lower half of the modes. The modes have Bose–Einstein statistics, and the structure is frozen at every temperature. Anharmonicity, the long free paths of sound waves, any electrons' heat and a film's interfaces are left out.", "known_error": "It usually reads low, and it failed its check on films. For about 55 bulk oxide glasses at room temperature, it gave a median 0.8 of the measured value, and 0.65 to 1.1 for eight in ten. About a quarter of those were measured as diffusivities, which we multiplied by our own heat capacities. For 19 oxide and nitride films the median was 0.8 too, but that range was 0.5 to 1.6, and it predicted the changes between one laboratory's films no better than assuming none. In–Zn and In–Ga–Zn oxides read 0.45 to 0.75, and no oxide of Hf or Zr could be checked. Other temperatures are nearly unchecked, and the cold values can be much lower still, as Si₃N₄'s was at 100 K.", "at_300_k_w_per_m_k": 0.701, "along_x_y_and_z_at_300_k_w_per_m_k": [0.685, 0.661, 0.758], "by_temperature_w_per_m_k": {"100 K": 0.349, "150 K": 0.489, "200 K": 0.587, "250 K": 0.655, "300 K": 0.701, "400 K": 0.758, "500 K": 0.788, "600 K": 0.806}}, "dielectric_response": {"method": "Perturbation theory in r²SCAN+rVV10 by our DFT code, on a shifted 2×2×2 mesh, with the ions' part from the harmonic modes at Γ. One soft mode can dominate that part in a cell.", "known_error": "These weren't themselves checked against measurements. In 356 oxide cells both constants were a median 2% above those of a method in VASP, whose static constant erred by about 25% against measured oxides. That one was 1.6 to 1.8 times too high for five of nine films with much La or Zr, and only 0.4 to 0.6 of the four highest measured constants, those of Nb₂O₅, SrTa₂O₆, LaLuO₃ and a bismuth borate.", "electronic_dielectric_constant": 4.66, "static_dielectric_constant": 23.3, "mean_born_charges_e": {"O": -2.65, "Pb": 3.12, "Zr": 5.07}}, "run_times": ["r²SCAN+rVV10 relaxation, perturbation theory with a field and Allen–Feldman sums in our DFT code (102 atoms): 749 s on 16 vCPUs (AMD EPYC)."]}